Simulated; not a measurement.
{"formula": "HgC4N2H4Br2", "space_group": "C2/m", "property": "electric field gradients and quadrupole couplings", "method": {"name": "r²SCAN+rVV10", "program": "dft", "known_error": "These runs use's own PAW data, which differ from the ground state's."}, "notes": ["The gradients are for atoms at rest. Vzz is the tensor's principal value of largest size. A coupling is the size of eQVzz/h, for the isotope's tabulated quadrupole moment Q (Stone, IAEA, INDC(NDS)-0833, 2021).", "Spin–orbit coupling is left out, which can move the gradients at and beside Hg. In our tests it moved some heavy elements' by next to nothing, and Bi's in Bi₂Se₃ by over half.", "We haven't compared a gradient at Hg with measurement, so the known error doesn't cover it.", "Our tests had no ²H, and no ¹⁴N in a molecule. Where water or a CH₃, NH₃ or NH₄ group turns, a measured coupling is an average, and can be far smaller.", "The remaining notes are on the crystal's structure and ground state.", "The gap in r²SCAN+rVV10 is typically 20 to 30% too narrow, by our tests."], "caution": "The crystal's structure or ground state is in some doubt; see the notes after the results.", "structure": {"cell": {"a": 12.265, "b": 7.67, "c": 3.905, "beta": 94.79}, "sites": [["Hg", "2a", 0, 0, 0], ["C", "8j", 0.0881, 0.4094, 0.9233], ["N", "4g", 0, 0.3207, 0], ["H", "8j", 0.159, 0.3357, 0.859], ["Br", "4i", 0.1637, 0, 0.5308]], "relaxed_in": "r²SCAN+rVV10", "starting_structure": "a measured one from the Crystallography Open Database"}, "values": {"sites": {"Hg": {"Vzz_1e21_V_per_m2": 7.13, "asymmetry": 0.29, "Vzz_axis": "at 90° to its shortest bond (to N)", "isotope": "201Hg", "quadrupole_coupling_size_MHz": 66.7, "highest_NQR_line_MHz": 33.8}, "C": {"Vzz_1e21_V_per_m2": 3.51, "asymmetry": 0.7}, "N": {"Vzz_1e21_V_per_m2": -7.95, "asymmetry": 0.53, "isotope": "14N", "quadrupole_coupling_size_MHz": 3.93, "highest_NQR_line_MHz": 3.47}, "H": {"Vzz_1e21_V_per_m2": 2.62, "asymmetry": 0.07, "isotope": "2H", "quadrupole_coupling_size_MHz": 0.181, "highest_NQR_line_MHz": 0.139}, "Br": {"Vzz_1e21_V_per_m2": -19.2, "asymmetry": 0.24, "isotope": "79Br", "quadrupole_coupling_size_MHz": 143, "highest_NQR_line_MHz": 72.2}}}, "ground_state": {"method": "r²SCAN+rVV10", "program": "dft", "energy_above_hull_meV_per_atom": 249, "magnetic_order": "none"}, "notes_on_the_results": {"notes": ["The remaining notes are on the crystal's structure and ground state.", "Learned potentials relaxed some other structures of this formula and put them higher, and DFT didn't calculate them, so one may still be lower."]}, "run_times": {"this_property": ["r²SCAN+rVV10 single point with electric field gradients (13 atoms, 210 k-points): 25 s on 4 vCPUs (Intel Xeon)."]}}